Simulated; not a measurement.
{"formula": "Ti2Fe3Ge2", "space_group": "R3m", "property": "plasma frequency and Fermi velocity", "method": {"name": "r²SCAN", "program": "The DFT code and BoltzTraP2 26.3.1", "known_error": "In our tests on 28 metals, its plasma frequencies missed the measured ones by 13% in the median and were mostly too high, most of all in the magnets Fe and FeSn, at 1.7 and 2.6 times the measured."}, "notes": ["BoltzTraP2 interpolated the bands from 213 irreducible k-points. The sums over the Fermi surface are at 300 K, without spin–orbit coupling. The plasma frequency is Drude's, unscreened. All electrons are taken to have one mean free path λ, which isn't calculated. Correlations that make electrons heavier are left out.", "These are the figures of the magnetic order that is given, and can change much with that order.", "The remaining notes are on the crystal's structure and ground state.", "r²SCAN puts the magnetic metals Cr, Fe and Co too low in energy beside many of their compounds, so one that has been made can seem unstable, most of all where that element is among its competing phases.", "r²SCAN can give a metal moments that are too large, or that the real one lacks, and can choose the wrong order."], "caution": "Some of these results are doubtful; see the notes after them.", "structure": {"cell": {"a": 4.077, "c": 19.549}, "sites": [["Ti", "3a", 0, 0, 0], ["Ti", "3a", 0, 0, 0.4841], ["Fe", "3a", 0, 0, 0.1236], ["Fe", "3a", 0, 0, 0.6141], ["Fe", "3a", 0, 0, 0.8714], ["Ge", "3a", 0, 0, 0.2468], ["Ge", "3a", 0, 0, 0.741]], "relaxed_in": "r²SCAN", "starting_structure": "a calculated one from the Open Quantum Materials Database"}, "values": {"plasma_frequency_eV": 1.45, "rms_fermi_velocity_1e5_m_per_s": 2.24, "resistivity_times_mean_free_path_1e-16_ohm_m2": 56.8, "lowest_plasma_frequency_eV": 1.4, "highest_plasma_frequency_eV": 1.53, "resistivity_times_mean_free_path_along_best_axis_1e-16_ohm_m2": 50.8, "resistivity_times_mean_free_path_along_worst_axis_1e-16_ohm_m2": 74.3, "spin_polarisation_of_current_percent": -54}, "ground_state": {"method": "r²SCAN", "program": "dft", "energy_above_hull_meV_per_atom": 190, "magnetic_order": "ferromagnetic", "kind_of_order_is_decided_in_this_method": false}, "notes_on_the_results": {"notes": ["The plasma frequency is 1.40 eV in the ab plane and 1.53 along c, with a root mean square of 1.45.", "The resistivity times λ is 50.8 × 10⁻¹⁶ Ω m² in the ab plane and 74.3 along c, with a harmonic mean of 56.8.", "The mean plasma frequency is 0.69 eV for the majority spin and 1.27 eV for the minority spin, which add in squares. In these sums the two spins have 0.02 and 0.19 states per eV and atom, with root-mean-square velocities of 3.34 and 2.08 × 10⁵ m/s. With one relaxation time, the current's spin polarisation is 54%, in favour of the minority spin.", "In this method it has few carriers, whose number rests on a slight overlap of the bands, so these figures are only rough.", "The remaining notes are on the crystal's structure and ground state.", "The magnetic order is undecided, since the lowest states are too close to rank with confidence."]}, "run_times": {"this_property": ["r²SCAN single point with band energies, 3 runs (7 atoms, 864 k-points, spin-polarised): from 15 s (bands at 98 k-points) to 35 s (bands at 213 k-points) on 16 vCPUs, summing to 73 s.", "BoltzTraP2, band interpolation and Boltzmann transport, 2 runs (7 atoms, 10 bands): 7 s (98 irreducible k-points) and 7 s (213 irreducible k-points) on 4 vCPUs (Intel Xeon).", "Together these used 20 vCPU-minutes."]}}